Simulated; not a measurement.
{"formula": "BaMgAu2Ga", "space_group": "I-4m2", "property": "relaxed structure and formation energy", "method": {"name": "r²SCAN", "program": "our DFT code", "known_error": "On alloys and other crystals with few anions or none in our tests, it missed measured formation enthalpies by 0.05 eV per atom and volumes by 1.5% on average. Its competing phases and elements may have used any of our builds. Put on one zero, their energies agreed within 0.13 meV per atom in nine of ten, but about one magnetic run in fifty ended in another state."}, "notes": ["A learned potential took the relaxation's first steps, and DFT finished it. No distortion of lower symmetry was looked for, except any that an order of spins or orbitals brings, so the crystal may be unstable against one.", "The values with spin–orbit coupling rest on a further run, with no atom moved. All the others leave it out. In our tests on six compounds, our DFT code and VASP differed by 0.01 eV per atom on average in the coupling's effect on the formation energy.", "The hull is built from a list of measured and predicted phases of these elements, in the same method. Most of those were relaxed by a learned potential and then loosely by DFT, which in a few left the potential's cell as it was.", "In our tests the cohesive energies of 22 transition metals missed by 0.4 eV per atom on average, and a compound carries its elements' errors in proportion.", "The states at the Fermi level are averaged over about 0.1 eV.", "The formation energy is relative to bcc Ba, hcp Mg, fcc Au and α-Ga.", "Our list of phases has no other structure of this formula, so none was compared."], "structure": {"cell": {"a": 4.454, "c": 12.108}, "sites": [["Ba", "2a", 0, 0, 0], ["Mg", "2c", 0, 0.5, 0.25], ["Au", "4e", 0, 0, 0.3763], ["Ga", "2d", 0, 0.5, 0.75]], "relaxed_in": "r²SCAN", "before_relaxation": {"source": "a calculated one from the Alexandria database", "space_group": "I-4m2", "cell": {"a": 4.5, "c": 12.241}, "sites": [["Ba", "2a", 0, 0, 0], ["Mg", "2c", 0, 0.5, 0.25], ["Au", "4e", 0, 0, 0.3775], ["Ga", "2d", 0, 0.5, 0.75]]}}, "values": {"formation_energy_eV_per_atom": -0.639, "energy_above_hull_meV_per_atom": 47, "cohesive_energy_eV_per_atom": 3.33, "band_gap_eV": 0.0, "states_at_fermi_level_per_eV_per_atom": 0.47, "unenhanced_sommerfeld_coefficient_mJ_per_K2_per_mol_of_atoms": 1.11, "density_g_per_cm3": 8.65, "volume_Å3_per_atom": 24.01, "magnetic_order": "none", "formation_energy_with_spin_orbit_eV_per_atom": -0.655, "band_gap_with_spin_orbit_eV": 0.0, "states_at_fermi_level_with_spin_orbit_per_eV_per_atom": 0.46, "dimensions_of_bonding": 3, "is_polar": false, "nearest_neighbours_Å": {"Au–Ga": 2.7, "Mg–Au": 2.7, "Ba–Au": 3.49}, "neighbours": {"Ba": "8 Au at 3.49 Å, 4 Mg at 3.76 Å and 4 Ga at 3.76 Å", "Mg": "4 Au at 2.70 Å, 4 Ga at 3.15 Å and 4 Ba at 3.76 Å [distorted cuboctahedron]", "Au": "2 Mg at 2.70 Å, 2 Ga at 2.70 Å, 1 Au at 2.99 Å and 4 Ba at 3.49 Å", "Ga": "4 Au at 2.70 Å, 4 Mg at 3.15 Å and 4 Ba at 3.76 Å [distorted cuboctahedron]"}, "lowest_mixture_of_other_formulas": [{"formula": "BaAuGa", "space_group": "P2_13", "share_of_atoms": 0.6, "formation_energy_eV_per_atom": -0.738, "structure_is_from": "OQMD"}, {"formula": "MgAu", "space_group": "Pm-3m", "share_of_atoms": 0.4, "formation_energy_eV_per_atom": -0.61, "structure_is_from": "the Materials Project"}], "energy_above_that_mixture_meV_per_atom": 47}, "notes_on_the_results": {"notes": ["No lower state came from starting with parallel spins."]}, "run_times": {"relaxation_and_ground_state": ["The learned potential PET-MAD, first guess at the structure, which DFT may not use (5 atoms): 12 s on 4 vCPUs (AMD EPYC).", "Our DFT code, r²SCAN single point, 5 runs (5 atoms): from 6 s (75 k-points, spin-polarised) to 19 s (800 k-points) on 4 vCPUs (AMD EPYC), summing to 61 s.", "Our DFT code, r²SCAN relaxation (5 atoms, 400 k-points, 6 steps): 24 s on 4 vCPUs (AMD EPYC).", "Our DFT code, r²SCAN relaxation (5 atoms, 800 k-points, 5 steps): 15 s on 16 vCPUs (AMD EPYC).", "Our DFT code, r²SCAN single point with band energies (5 atoms, 400 k-points, bands at 172 k-points): 25 s on 4 vCPUs (AMD EPYC).", "Our DFT code, r²SCAN single point with density of states (5 atoms, 147 k-points, 1,176-point k-mesh for the density of states): 18 s on 4 vCPUs (AMD EPYC).", "Our DFT code, r²SCAN+SOC single point with density of states (5 atoms, 147 k-points, 1,176-point k-mesh for the density of states): 22 s on 16 vCPUs (AMD EPYC).", "Together these used 19 vCPU-minutes."]}}